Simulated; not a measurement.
{"formula": "PdCu2Au", "space_group": "Pmmn", "property": "plasma frequency and Fermi velocity", "method": {"name": "r²SCAN", "program": "The DFT code and BoltzTraP2 26.3.1", "known_error": "In our tests on 28 metals, its plasma frequencies missed the measured ones by 13% in the median and were mostly too high, most of all in the magnets Fe and FeSn, at 1.7 and 2.6 times the measured."}, "notes": ["BoltzTraP2 interpolated the bands from 324 irreducible k-points. The sums over the Fermi surface are at 300 K, without spin–orbit coupling. The plasma frequency is Drude's, unscreened. All electrons are taken to have one mean free path λ, which isn't calculated. Correlations that make electrons heavier are left out."], "caution": "The crystal's structure or ground state is in some doubt; see the notes after the results.", "structure": {"origin_choice": 2, "cell": {"a": 4.383, "b": 5.729, "c": 4.405}, "sites": [["Pd", "2a", 0.25, 0.25, 0.2206], ["Cu", "4e", 0.25, 0, 0.7165], ["Au", "2b", 0.25, 0.75, 0.22]], "relaxed_in": "r²SCAN", "starting_structure": "a calculated one from the Open Quantum Materials Database"}, "values": {"plasma_frequency_eV": 6.59, "rms_fermi_velocity_1e5_m_per_s": 9.25, "resistivity_times_mean_free_path_1e-16_ohm_m2": 10.8, "lowest_plasma_frequency_eV": 6.27, "highest_plasma_frequency_eV": 6.76, "resistivity_times_mean_free_path_along_best_axis_1e-16_ohm_m2": 10.3, "resistivity_times_mean_free_path_along_worst_axis_1e-16_ohm_m2": 12.0}, "ground_state": {"method": "r²SCAN", "program": "dft", "energy_above_hull_meV_per_atom": 13, "magnetic_order": "none"}, "notes_on_the_results": {"notes": ["The plasma frequency is 6.76 eV along a, 6.72 along c and 6.27 along b, with a root mean square of 6.59. On their own k-mesh, these sums have 0.27 states per eV and atom at the Fermi level.", "The resistivity times λ is 10.3 × 10⁻¹⁶ Ω m² along a, 10.4 along c and 12.0 along b, with a harmonic mean of 10.8.", "The remaining notes are on the crystal's structure and ground state.", "The crystal lies 13 meV per atom above another structure of this formula, one from OQMD in space group I4/mmm."]}, "run_times": {"this_property": ["r²SCAN single point with band energies (8 atoms, 392 k-points, bands at 123 k-points): 31 s on 4 vCPUs (Intel Xeon).", "r²SCAN single point with band energies, 2 runs (8 atoms, 392 k-points): 7 s (bands at 320 k-points) and 13 s (bands at 324 k-points) on 16 vCPUs.", "BoltzTraP2, band interpolation and Boltzmann transport, 2 runs (8 atoms, 6 bands): 10 s (324 irreducible k-points) and 11 s (123 irreducible k-points) on 4 vCPUs (Intel Xeon).", "Together these used 8.8 vCPU-minutes."]}}